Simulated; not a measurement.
{"formula": "Ba3PtS2", "space_group": "Immm", "property": "refractive index and optical absorption", "method": {"name": "r²SCAN+rVV10 by independent particles, moved to HSE06's gap, without excitons, local fields, phonons or spin–orbit coupling", "program": "dft", "known_error": "In our tests on 54 crystals with direct gaps over 1.2 eV, it missed the refractive index measured below the gap by 3% on average, while Abbe numbers were about a quarter too high, and absorption near the edge was often only half the measured."}, "notes": ["If p, d or f levels of Pt form a band edge, spin–orbit coupling mixes them, which can shrink the spread between polarisations.", "The onsets share the error of HSE06's gap. In our tests on nine compounds of Pd, Pt or Ir without moments, none an oxide, fluoride or chloride, HSE06 missed the measured gap by 0.3 eV on average, either way.", "Coordinates of k are in the reciprocal axes of the conventional cell.", "The remaining notes are on the crystal's structure and ground state.", "The gap in r²SCAN+rVV10 is typically 20 to 30% too narrow, by our tests.", "With spin–orbit coupling a gap in r²SCAN+rVV10 is usually too narrow, so it needn't be nearer the real one than the gap without."], "caution": "Some of these results are doubtful; see the notes after them.", "values": {"refractive_index_at_long_wavelengths": 2.52, "electronic_permittivity": 6.35, "refractive_index_at_589_nm": 2.85, "refractive_index_at_589_nm_by_polarisation": {"along a": 2.8, "along b": 2.94, "along c": 2.79}, "birefringence_at_long_wavelengths": 0.063, "birefringence_at_589_nm": 0.147, "abbe_number": null, "onset_of_direct_absorption_at_1_per_μm_eV": 2.58, "onset_above_band_gap_eV": 0.03, "onset_of_direct_absorption_at_10_per_μm_eV": 2.84, "direct_absorption_at_589_nm_per_μm": 0, "efficiency_of_an_ideal_solar_cell_0.5_μm_thick_by_direct_absorption_percent": 10.8}, "structure": {"cell": {"a": 4.498, "b": 6.372, "c": 13.556}, "sites": [["Ba", "2a", 0, 0, 0], ["Ba", "4i", 0, 0, 0.3329], ["Pt", "2d", 0.5, 0, 0.5], ["S", "4j", 0.5, 0, 0.1674]], "relaxed_in": "r²SCAN+rVV10", "starting_structure": "a calculated one from the Alexandria database"}, "ground_state": {"method": "r²SCAN+rVV10", "program": "dft", "energy_above_hull_meV_per_atom": 61, "magnetic_order": "none"}, "notes_on_the_results": {"notes": ["Every transition is moved up by 0.25 eV, which makes the least direct gap 2.56 eV, as in HSE06. That is also its band gap.", "The transition across r²SCAN+rVV10's least direct gap, at the zone-boundary point k = (0.5, 0.5, 0), is allowed: its Kane energy 2|p|²/m is 1.31 eV, as a mean over polarisations (2.6 along a, 1.3 along b and 0.00 along c).", "Some polarisation reaches 1 per μm at 2.56 eV, and at 2.72 eV all of them do, a spread of 0.16 eV. By axis, it is first reached at 2.56 eV along a, 2.59 eV along b and 2.72 eV along c.", "Up to 10 eV, the mean ε₂, smoothed, has peaks of 9.8 at 3.6 eV and 6.4 at 7.3 eV.", "The mean index rises by 0.4643 from 656 to 486 nm, for an Abbe number of 4.0, which doesn't count, since the crystal absorbs at or near those wavelengths.", "Sunlight (AM1.5G) offers 5.5 mA/cm² above the band gap of 2.56 eV, of which a film 500 nm thick on a mirror, with no reflection at its front, absorbs 5.2. With only the radiative loss of a perfect absorber with that gap, a film's efficiency would be 10.8%.", "Spin–orbit coupling, which is left out, narrows the least direct gap by 0.12 eV, and may move the onsets by as much."]}, "run_times": {"this_property": ["HSE06 single point with band energies (6 atoms, 48 k-points, bands at 3 k-points): 14 s on 16 vCPUs (AMD EPYC).", "r²SCAN+rVV10 single point with independent-particle optics, 2 runs (6 atoms, 96 k-points): 21 s (1 k-point for the optics, 33 empty bands) and 2.7 min (55 empty bands) on 4 vCPUs (AMD EPYC).", "Together these used 16 vCPU-minutes."]}}